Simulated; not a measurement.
{"formula": "LaCuOS", "space_group": "P4/nmm", "property": "the band gap in LAK, TASK, mTASK or HLE17, semilocal stand-ins for a hybrid", "method": {"name": "a meta-GGA made for gaps, starting from the crystal as relaxed in r²SCAN", "program": "VASP 6.6.1", "settings": {"functional": "mTASK"}, "run_in": "mTASK", "in_general": "Each meta-GGA is self-consistent on the ground state's structure and magnetic order, without spin–orbit coupling. In our tests against measured gaps, mean errors for s–p semiconductors and wide-gap insulators were: TASK +0.1 and −0.5 eV, mTASK +0.4 and +0.5, LAK −0.2 and −2.4, HLE17 −0.3 and −1.7, and r²SCAN −0.6 and −2.5. All were low for oxides with empty d shells, and TASK averaged −0.7 in oxides and fluorides. VASP gives the levels, and our own scripts find the band edges. Any check in GPAW calls Libxc through a wrapper of our own for LAK and HLE17, and makes some of its PAW files afresh."}, "values": {"band_gap_in_mTASK_in_eV": 2.53, "excess_of_the_least_direct_gap_over_the_band_gap_in_mTASK_in_eV": 0}, "structure": {"origin_choice": 2, "cell": {"a": 3.98, "c": 8.536}, "sites": [["La", "2c", 0.25, 0.25, 0.3515], ["Cu", "2a", 0.75, 0.25, 0], ["O", "2b", 0.75, 0.25, 0.5], ["S", "2c", 0.25, 0.25, 0.8419]], "relaxed_in": "r²SCAN", "starting_structure": "a measured one from the Crystallography Open Database"}, "notes_on_the_results": {"notes": ["Band gap in mTASK, by VASP, on the structure that r²SCAN gave: 2.53 eV, direct, at Γ.", "Band gap in r²SCAN itself, by our DFT code in the ground state: 1.93 eV, direct, at Γ."]}, "run_times": {"this_calculation": ["VASP, mTASK ground state and band-edge search (8 atoms, 64 k-points): 5.2 min on 16 vCPUs (Intel Xeon)."]}}